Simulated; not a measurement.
{"formula": "K2TeI6", "space_group": "P2_1/c", "property": "point defect", "of": {"defect": "interstitial H"}, "method": {"name": "HSE06 supercell at one k-point, with the atoms held where r²SCAN+rVV10 left them after a search in PBEsol, and corrected for its size", "program": "VASP 6.6.1, with our DFT code for the band gap and the permittivities, and pydefect 0.10.1 for the correction", "known_error": "Hydrogen's levels were 0.09 eV from measured ones on average in eight semiconductors."}, "notes": ["Charges from +1 to −1 were calculated, in a supercell of 54 atoms whose images lie 11.4 Å apart. There, at one mean-value k-point, away from Γ, VASP relaxed eleven defect structures with PBEsol, and then, with r²SCAN+rVV10, the best at each charge that the defect held. A relaxation stops, often at its first step in the second functional, once it is predicted to gain under 4 meV more in the first or 8 meV in the second, and that gain is counted. One that runs out of steps may have up to 50 meV left. The size correction (after Kumagai and Oba) uses a static permittivity of 8.2 to 8.8 by axis.", "Only its likeliest places were calculated, so a lower one may have been missed. Only the nearest neighbours are listed, so longer bonds may be left out.", "The remaining notes are on the crystal's structure and ground state.", "The gap of a halide in r²SCAN+rVV10 is typically 25 to 35% too narrow, by our tests.", "With spin–orbit coupling a gap in r²SCAN+rVV10 is usually too narrow, so it needn't be nearer the real one than the gap without."], "caution": "Some of these results are doubtful; see the notes after them.", "structure": {"cell": {"a": 7.889, "b": 8.269, "c": 13.759, "beta": 124.45}, "sites": [["K", "4e", 0.2818, 0.0854, 0.7532], ["Te", "2a", 0, 0, 0], ["I", "4e", 0.1636, 0.0047, 0.2533], ["I", "4e", 0.2307, 0.6976, 0.0382], ["I", "4e", 0.3529, 0.1968, 0.0466]], "relaxed_in": "r²SCAN+rVV10", "starting_structure": "a calculated one from the Materials Project"}, "values": {"host_band_gap_eV": 2.17, "stable_charges": [1, 0, -1], "transition_levels": [{"charges": "+1/0", "above_valence_band_eV": 1.31, "below_conduction_band_eV": 0.86}, {"charges": "0/-1", "above_valence_band_eV": 1.52, "below_conduction_band_eV": 0.65}]}, "ground_state": {"method": "r²SCAN+rVV10", "program": "our DFT code", "energy_above_hull_meV_per_atom": 0, "magnetic_order": "none"}, "notes_on_the_results": {"notes": ["VASP then ran HSE06 on four of the defect's structures and on the perfect cell, with the atoms held. Those are the states that were stable in r²SCAN or might become so, and the hybrid hasn't tested any other charge. The valence-band top is the perfect cell's highest level, moved by r²SCAN's step from its k-point to the true top, and the gap of 2.2 eV is HSE06's by our DFT code. These values leave out spin–orbit coupling, which narrows the ground state's gap by 0.24 eV.", "As the Fermi level rises through the gap, the defect's charge goes from +1 to 0, then −1. (+1/0) lies 1.31 eV above the valence-band top and 0.86 eV below the conduction-band bottom. (0/−1) lies 1.52 eV above the valence-band top and 0.65 eV below the conduction-band bottom.", "Counting from the valence-band top, the study from r²SCAN+rVV10's energies, in the same gap, has (+1/0) at 1.19 eV; (0/−1) at 1.47 eV.", "At a charge of +1, it has 2 I at 1.86 to 2.05 Å. At a charge of 0, with one unpaired electron and 89% of the atoms' spin on one Te and one I, it has 1 I at 1.69 Å. At a charge of −1, it has 1 Te at 1.85 Å and 1 I at 2.01 Å, and 2 I atoms have moved 0.7 to 0.8 Å away from it.", "In r²SCAN+rVV10 the lowest state at a charge of −1 came from the proton's own structure, and lies 0.13 eV below the best from the other starting structures.", "The charge 0 is stable by only 0.10 eV, which is within this method's error, so it may not be stable at all.", "The remaining notes are on the crystal's structure and ground state.", "Only estimates put some other structures of this formula higher, so one may still be lower. They rest partly on a stored DFT result in our DFT code's r²SCAN, shifted by a fit to the scale of our DFT code's r²SCAN+rVV10, and partly on a structure that a learned potential relaxed, and DFT didn't.", "The ground state's band edges weren't searched for again with spin–orbit coupling, so its gap with that may be too wide."]}, "run_times": {"this_property": ["Our DFT code, r²SCAN single point (18 atoms, 18 k-points): 20 s on 4 vCPUs (AMD EPYC).", "Our DFT code, r²SCAN single point (18 atoms, 60 k-points): 16 s on 16 vCPUs (AMD EPYC).", "Our DFT code, r²SCAN single point with band energies, 6 runs (18 atoms): from 9 s (36 k-points, bands at 4 k-points) to 25 s (18 k-points, bands at 56 k-points) on 16 vCPUs (AMD EPYC), summing to 86 s.", "Our DFT code, HSE06 single point with band energies (18 atoms, 18 k-points, bands at 4 k-points): 3.4 min on 32 vCPUs (AMD EPYC).", "Our DFT code, r²SCAN DFPT Γ-point phonons, permittivity and Born charges with their ground state (18 atoms, 24 k-points, further k-points of its own for the field's response): 3.5 min on 16 vCPUs (Intel Xeon).", "pydefect, finite-size charge corrections, 15 runs: 2 to 4 s each on 4 vCPUs (AMD EPYC), summing to 42 s.", "Its runs, timed or not, include those on the perfect crystal, and the semilocal search for the defect's structures."]}}